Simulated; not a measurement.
{"formula": "Sr3GeO", "space_group": "Pnma", "property": "point defect", "of": {"defect": "Li on Sr's site", "site": ["Sr", "8d", 0.2234, 0.0298, 0.7231]}, "method": {"name": "DD-RSH-CAM supercell at one k-point, with the atoms held where r²SCAN+rVV10 left them after a search in PBEsol, and corrected for its size", "program": "VASP 6.6.1, with our DFT code for the band gap and the permittivities, and pydefect 0.10.1 for the correction", "known_error": "Four deep acceptors' levels were 0.4 to 1.2 eV deeper than measured."}, "caution": "Some of these results are doubtful; see the notes after them.", "structure": {"cell": {"a": 7.109, "b": 10.06, "c": 7.109}, "sites": [["Sr", "4c", 0.0073, 0.25, 0.0575], ["Sr", "8d", 0.2234, 0.0298, 0.7231], ["Ge", "4c", 0.4804, 0.25, -0.0045], ["O", "4a", 0, 0, 0]], "relaxed_in": "r²SCAN+rVV10", "starting_structure": "a measured one from the Crystallography Open Database"}, "values": {"host_band_gap_eV": 0.66, "stable_charges": [0, -1], "transition_levels": [{"charges": "0/-1", "above_valence_band_eV": 0.0, "below_conduction_band_eV": 0.66, "kind": "shallow acceptor"}]}, "ground_state": {"method": "r²SCAN+rVV10", "program": "our DFT code", "energy_above_hull_meV_per_atom": 0, "magnetic_order": "none"}, "notes_on_the_results": {"notes": ["Charges from +1 to −1 were calculated, in a supercell of 60 atoms whose images lie 10.1 Å apart. There, at one mean-value k-point, away from Γ, VASP relaxed nine defect structures with PBEsol, and then, with r²SCAN+rVV10, the best at each charge that the defect held. A relaxation stops, often at its first step in the second functional, once it is predicted to gain under 4 meV more in the first or 8 meV in the second, and that gain is counted. One that runs out of steps may have up to 50 meV left. The size correction (after Kumagai and Oba) uses a static permittivity of 25 to 28 by axis. Of two sites it is on the one that is lowest at a charge of −1, by 0.02 eV in PBEsol. Its other charges were started only there, and on another site its levels may differ.", "VASP then ran DD-RSH-CAM on two of the defect's structures and on the perfect cell, with the atoms held. Those are the states that were stable in r²SCAN or might become so, and the hybrid hasn't tested any other charge. The valence-band top is the perfect cell's highest level, moved by r²SCAN's step from its k-point to the true top, and the gap of 0.7 eV is DD-RSH-CAM's by our DFT code. DD-RSH-CAM's share of exact exchange falls from 100% at short range to 9% at long range, which is the inverse of the crystal's electronic permittivity, and is half way between at 0.4 Å.", "As the Fermi level rises through the gap, the defect's charge goes from 0 to −1. (0/−1) is shallow: no deeper state of its hole was found, and a hydrogen-like model with a calculated band mass of 0.24 free-electron masses binds it by under 0.01 eV. No positive state was found to be stable in the gap.", "Counting from the valence-band top, the study from r²SCAN+rVV10's energies, in HSE06's gap of 0.7 eV, has (0/−1) shallow, under 0.01 eV from the valence-band top by a hydrogen-like model.", "At a charge of −1, it has 2 O at 2.58 to 2.61 Å and 3 Ge at 2.89 to 3.68 Å, where Sr had 2 O at 2.55 Å and 3 Ge at 3.21 to 3.56 Å, and lies 0.3 Å off the site.", "In DD-RSH-CAM some of the charge is in a band at a charge of 0, so that state is left out.", "These further numbers aren't settled. A state at a charge of 0 isn't counted, since some of the charge is in a band. If it is counted, then by DD-RSH-CAM's own states, at 0 and −1, (0/−1) lies 0.04 eV above the valence-band top. The energy of so spread a hole depends on the cell. At its one k-point, the perfect crystal's highest filled level lies 0.26 eV below the valence-band top, and the hole gains up to 0.14 eV by exchange with itself.", "Places off the site weren't searched at a charge of −1, and so small an ion may lie lower at one. Only the nearest neighbours are listed, so longer bonds may be left out.", "A shallow level's depth isn't the hybrid's own, since the model takes its mass and permittivity from the study in r²SCAN. In our tests on nine oxides of Zn, Cd or main-group metals, DD-RSH-CAM's gap was always wider than the measured one, by 0.7 eV on average. So this gap may be too wide, and levels may lie nearer one edge or both than is given.", "The remaining notes are on the crystal's structure and ground state.", "At its size, the gap in r²SCAN+rVV10 is typically 20 to 40% too narrow, by our tests, and can be under half the real one."]}, "run_times": {"this_property": ["Our DFT code, r²SCAN DFPT permittivity and Born charges with their ground state (20 atoms, 72 k-points, 576-point k-mesh for the density and further k-points of its own for the field's response): 2.1 min on 32 vCPUs (AMD EPYC).", "Our DFT code, r²SCAN DFPT permittivity and Born charges with their ground state (20 atoms, 294 k-points, further k-points of its own for the field's response): 8.3 min on 16 vCPUs (AMD EPYC).", "Our DFT code, RPA@r²SCAN dielectric matrix at one q-point with its ground state (20 atoms, 2 k-points, 2,121 empty bands, 100 eV screening cutoff): 1.9 min on 16 vCPUs (AMD EPYC).", "Our DFT code, DD-RSH-CAM single point (20 atoms, 32 k-points): 2.1 min on 32 vCPUs (AMD EPYC).", "Our DFT code, r²SCAN single point, 2 runs (20 atoms): 15 s (24 k-points) and 24 s (72 k-points) on 4 vCPUs (AMD EPYC).", "Our DFT code, r²SCAN single point with band energies (20 atoms, 54 k-points, bands at 74 k-points): 22 s on 16 vCPUs (AMD EPYC).", "Our DFT code, r²SCAN single point with band energies, 2 runs (20 atoms): 18 s (32 k-points, bands at 4 k-points) and 21 s (54 k-points, bands at 5 k-points) on 4 vCPUs (AMD EPYC).", "Our DFT code, HSE06 single point (20 atoms, 32 k-points): 92 s on 32 vCPUs (AMD EPYC).", "Our DFT code, r²SCAN DFPT Γ-point phonons, permittivity and Born charges with their ground state (20 atoms, 72 k-points): 42 min on 16 vCPUs (AMD EPYC).", "pydefect, finite-size charge corrections, 10 runs: 2 to 3 s each on 4 vCPUs, summing to 25 s.", "Its runs, timed or not, include those on the perfect crystal, and the semilocal search for the defect's structures."]}}